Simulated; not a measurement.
{"formula": "NaCu2SnF8", "space_group": "Cmmm", "property": "relaxed structure and formation energy", "method": {"name": "r²SCAN+U (U = 3 eV on Cu)", "program": "dft", "known_error": "On oxides, oxysalts and halides of mono- and divalent Cu in our tests, each left out of the fit of its elements' energies, it missed measured formation enthalpies by 0.02 eV per atom on average. Its competing phases and elements may have used any of our builds. Put on one zero, their energies agreed within 0.13 meV per atom in nine of ten, but about one magnetic run in fifty ended in another state."}, "notes": ["A learned potential took the relaxation's first steps, and DFT finished it. No distortion of lower symmetry was looked for, except any that an order of spins or orbitals brings, so the crystal may be unstable against one.", "The values with spin–orbit coupling rest on a further run, with no atom moved and the spins started along c. All the others leave it out.", "The hull is built from a list of measured and predicted phases of these elements, in the same method. Most of those were relaxed by a learned potential and then loosely by DFT, which in a few left the potential's cell as it was.", "The energies of the metals with a U, and of O₂, F₂ and Cl₂, each have a shift that is fitted to measured formation enthalpies.", "The states at the Fermi level are averaged over about 0.1 eV.", "A label such as F1 counts that element's sites, in the structure's order.", "The formation energy is relative to bcc Na, Cu's fitted energy, grey Sn and F₂'s fitted energy.", "Our list of phases has no other structure of this formula, so none was compared.", "r²SCAN+U can choose the wrong magnetic order, or give one to a crystal that really has none."], "caution": "Some of these results are doubtful; see the notes after them.", "structure": {"cell": {"a": 6.753, "b": 7.211, "c": 6.533}, "sites": [["Na", "2a", 0, 0, 0], ["Cu", "4l", 0, 0.5, 0.2365], ["Sn", "2d", 0, 0, 0.5], ["F", "4g", 0.3162, 0, 0], ["F", "4h", 0.3015, 0, 0.5], ["F", "8n", 0, 0.1883, 0.284]], "relaxed_in": "r²SCAN+U (U = 3 eV on Cu)", "before_relaxation": {"source": "a calculated one from the Alexandria database", "space_group": "Cmmm", "cell": {"a": 6.852, "b": 7.416, "c": 6.598}, "sites": [["Na", "2a", 0, 0, 0], ["Cu", "4l", 0, 0.5, 0.237], ["Sn", "2d", 0, 0, 0.5], ["F", "4g", 0.3184, 0, 0], ["F", "4h", 0.3046, 0, 0.5], ["F", "8n", 0, 0.1868, 0.2831]]}}, "values": {"formation_energy_eV_per_atom": -2.295, "energy_above_hull_meV_per_atom": 86, "band_gap_eV": 0.0, "states_at_fermi_level_per_eV_per_atom": 0.32, "unenhanced_sommerfeld_coefficient_mJ_per_K2_per_mol_of_atoms": 0.75, "density_g_per_cm3": 4.39, "volume_Å3_per_atom": 13.26, "magnetic_order": "ferromagnetic", "kind_of_order_is_decided_in_this_method": false, "net_moment_μB_per_formula_unit": 1.0, "formation_energy_with_spin_orbit_eV_per_atom": -2.292, "band_gap_with_spin_orbit_eV": 0.0, "states_at_fermi_level_with_spin_orbit_per_eV_per_atom": 0.32, "dimensions_of_bonding": 3, "is_polar": false, "nearest_neighbours_Å": {"Sn–F": 1.96, "Cu–F": 1.98, "Na–F": 2.13}, "neighbours": {"Na": "6 F (2 at 2.13 and 4 at 2.30 Å) [NaF₆ octahedron, angles 72 to 108°]", "Cu": "6 F (2 at 1.98, 2 at 2.18 and 2 at 2.27 Å) [CuF₆ octahedron, uneven bonds, angles 76 to 103°]", "Sn": "6 F (4 at 1.96 and 2 at 2.04 Å) [SnF₆ octahedron]", "F1": "2 Cu at 1.98 Å and 1 Na at 2.13 Å", "F2": "1 Sn at 2.04 Å and 2 Cu at 2.18 Å", "F3": "1 Sn at 1.96 Å, 1 Cu at 2.27 Å and 1 Na at 2.30 Å"}, "shortest_distances_of_other_pairs_Å": {"Cu–Cu": 3.09, "Na–Sn": 3.27, "Na–Cu": 3.71, "Cu–Sn": 3.79}, "lowest_mixture_of_other_formulas": [{"formula": "Na2SnF6", "space_group": "P4_2/mnm", "share_of_atoms": 0.375, "formation_energy_eV_per_atom": -2.953, "structure_is_from": "the Materials Project"}, {"formula": "CuSnF6", "space_group": "P-1", "share_of_atoms": 0.333, "formation_energy_eV_per_atom": -2.41, "structure_is_from": "the Materials Project"}, {"formula": "CuF2", "space_group": "P2_1/c", "share_of_atoms": 0.25, "formation_energy_eV_per_atom": -1.878, "structure_is_from": "the Materials Project"}, {"formula": "Cu", "share_of_atoms": 0.042}], "energy_above_that_mixture_meV_per_atom": 86}, "notes_on_the_results": {"notes": ["Through its 6 F, Na shares edges with 2 Sn, and corners with 8 Cu. Through its 6 F, Cu shares edges with 2 Cu, and corners with 4 Na and 4 Sn. Through its 6 F, Sn shares edges with 2 Na, and corners with 8 Cu.", "The lowest calculated mixture of competing phases rests on the fitted energy of Cu, with which that metal's compounds are usually off by 0.1 eV for each of its atoms, and seldom by over 0.3. Alloys and other metal-rich compounds of Cu are left out in r²SCAN+U, and one of them might lower the mixture.", "The magnetic order is undecided, since the lowest states are too close to rank with confidence.", "Occupations of the d shells' natural orbitals, out of 1 for each spin, with U = 3 eV on Cu: Cu, majority 1.00 × 3, 0.99 × 2 and minority 1.00 × 3, 0.99, 0.58.", "The electrons with a U may settle in several states, and this is the lowest that a search found in this cell.", "Any gap is under 0.05 eV. Its Fermi level lies about 0.1 eV above a gap of about 1.5 eV, with 1 electron between them for every 12 atoms, and about 0.3 eV below a gap of about 0.6 eV, with 1 hole between them for every 12 atoms.", "The crystal comes out as a metal with its U, which suits insulators: a U favours moments, and an order of charges or orbitals that would open a gap can be missed."]}, "run_times": {"relaxation_and_ground_state": ["The learned potential PET-MAD, first guess at the structure, which DFT may not use (12 atoms): 13 s on 4 vCPUs (AMD EPYC).", "r²SCAN+U single point, 11 runs: from 11 s (12 atoms, 108 k-points, light settings) to 37 s (24 atoms, 54 k-points, spin-polarised, light settings) on 4 vCPUs (Intel Xeon), summing to 3.7 min.", "r²SCAN+U single point, 12 runs (spin-polarised): from 5 s (24 atoms, 72 k-points, light settings) to 60 s (24 atoms, 288 k-points) on 16 vCPUs, summing to 4.0 min.", "r²SCAN+U search for the lowest filling of the orbitals, 2 runs (12 atoms, 3×3×3 k-mesh, spin-polarised, light settings): 8 to 13 s each on 4 vCPUs (Intel Xeon).", "r²SCAN+U relaxation, 3 runs (spin-polarised): from 20 s (12 atoms, 256 k-points, 6 steps) to 27 s (24 atoms, 72 k-points, 5 steps) on 16 vCPUs (Intel Xeon), summing to 70 s.", "r²SCAN+U single point with band energies, 2 runs (12 atoms, 576 k-points, spin-polarised): 25 s (bands at 25 k-points) and 37 s (bands at 244 k-points) on 16 vCPUs (Intel Xeon).", "r²SCAN+U single point with density of states (12 atoms, 108 k-points, 864-point k-mesh for the density of states, spin-polarised): 21 s on 16 vCPUs (Intel Xeon).", "r²SCAN+U+SOC single point with density of states (12 atoms, 108 k-points, 864-point k-mesh for the density of states): 41 s on 16 vCPUs (Intel Xeon).", "Together these used 2.2 vCPU-hours."]}}